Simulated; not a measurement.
{"material": "amorphous Pr₀.₈Hf₀.₂O₁.₆ on 4H-SiC", "family": "amorphous insulators on GaN and silicon carbide", "design": {"channel": "4H-SiC", "host": "Pr", "guest": "Hf", "share": 0.2, "nitrogen": 0}, "what": "one cell of amorphous Pr₀.₈Hf₀.₂O₁.₆", "formula": "Hf7Pr28O56", "method": "Quenched from the melt with the learned potential PET-MAD, which also gave the vibrations, and relaxed with its cell in r²SCAN (our DFT code). The gap with vibrations is from one snapshot, so its difference from the gap at rest is noisy. A gap is at Γ. It passes over one filled level for every 20 anions, and up to as many empty ones that are spread over fewer than ten atoms. The optical permittivity is from r²SCAN in VASP.", "check_against_measurements": {"summary": "Barriers for holes were compared with 18 photoemission values from three groups, mostly of simple oxides on GaN. A change of insulator within one group's values was 0.63 eV off, against 1.03 eV for predicting no change, but among the metal oxides alone it was hardly better than predicting no change. Barriers for electrons failed the same check (1.6 eV off, no better than no change), and oxynitrides, the interface's own dipole and the other properties are unchecked.", "properties": {"barrier for holes": {"bar": "missed, with an error in a change of 0.63 eV, where 0.5 was allowed and predicting no change gives 1.03", "least_change_taken_as_resolved": "0.65 eV"}}, "failed": {"barrier for electrons": "an error in a change of 1.63 eV, against a bar of 0.50 and 1.60 for predicting no change"}}, "known_limit": "Against 12 measured cases on GaN and SiC, ten of this method's conduction edges were within about 0.8 eV, as often high as low. MgO's was about 3 eV too low, and that of an oxide of Al and Ti 1.5 eV too high. So a change in the barrier for electrons between insulators was no better than predicting none. Where our DFT code holds a lanthanide's 4f shell in the core, it uses pslibrary's PAW files with an added f projector. That projector was set by agreement with VASP, so a repeat in VASP isn't wholly independent.", "caveats": ["The learned potential treated Pr as La. DFT has Pr with its 4f shell in the core, so the edges leave out any 4f levels.", "By our own rule, a cell is partly crystallised if its cations' strongest Bragg peak is over half a perfect crystal's. Glassy ones have 0.15 to 0.4 of it, and some lie between.", "The hybrid's gaps of these glasses can miss those of real films by about 2 eV either way. Silica's is 9.9 eV against a measured 8.9 (Afanas'ev and Stesmans, 2000), and MgO's barriers on GaN are 2.3 eV for holes and 0.1 for electrons, against a measured 1.2 and 2.8 (Supardan and colleagues, 2019)."], "quench_ps": 14.1, "partly_crystallised": false, "density_g_cm3": 6.781, "optical_permittivity_zz": 4.047, "gap_ev": {"r2scan": 3.899, "hse06": 4.852, "dielectric_dependent_pbe0": 5.56, "dielectric_dependent_pbe0_with_vibrations": 5.361}, "cations": {"Hf": {"anions_around": 5.714, "median_bond_angstrom": 2.081}, "Pr": {"anions_around": 6.429, "median_bond_angstrom": 2.436}}, "largest_force_left_ev_angstrom": 0.029, "structure_from_learned_potential": {"lattice_angstrom": [[11.492, 0.0, 0.0], [0.0, 11.492, 0.0], [0.0, 0.0, 11.492]], "sites_fractional": [["O", 0.5864, 0.541, 0.3067], ["Pr", 0.9662, 0.1043, 0.099], ["O", 0.2385, 0.9316, 0.1429], ["O", 0.2856, 0.4297, 0.3502], ["Pr", 0.4388, 0.3715, 0.9427], ["Pr", 0.7363, 0.531, 0.8062], ["O", 0.5459, 0.6243, 0.8765], ["O", 0.337, 0.7431, 0.7827], ["Hf", 0.2774, 0.326, 0.4995], ["O", 0.91, 0.4566, 0.9693], ["Pr", 0.4287, 0.849, 0.195], ["O", 0.7688, 0.6868, 0.4224], ["O", 0.2302, 0.9734, 0.4265], ["O", 0.1014, 0.304, 0.4578], ["O", 0.8224, 0.2175, 0.9961], ["Pr", 0.5599, 0.6607, 0.4622], ["Pr", 0.3986, 0.5487, 0.7093], ["O", 0.1169, 0.2466, 0.0866], ["O", 0.277, 0.4976, 0.9264], ["O", 0.8346, 0.9552, 0.4689], ["O", 0.1033, 0.7632, 0.469], ["Pr", 0.1021, 0.3548, 0.2589], ["Pr", 0.4746, 0.3747, 0.2678], ["O", 0.2474, 0.1671, 0.5766], ["Pr", 0.759, 0.8516, 0.2793], ["O", 0.0687, 0.9244, 0.6591], ["Pr", 0.2888, 0.1264, 0.0972], ["O", 0.1203, 0.5058, 0.1285], ["O", 0.4432, 0.9841, 0.595], ["Pr", 0.8196, 0.1587, 0.3768], ["O", 0.1373, 0.6998, 0.0032], ["Hf", 0.7952, 0.3733, 0.0821], ["O", 0.6474, 0.0796, 0.9213], ["O", 0.7862, 0.0437, 0.2043], ["Hf", 0.466, 0.7811, 0.8832], ["O", 0.5797, 0.8725, 0.7832], ["O", 0.4578, 0.0432, 0.2189], ["Hf", 0.2661, 0.6002, 0.0852], ["O", 0.6328, 0.1184, 0.4496], ["O", 0.2606, 0.6964, 0.2453], ["Pr", 0.6127, 0.307, 0.5954], ["O", 0.2556, 0.1951, 0.3305], ["Pr", 0.1136, 0.8605, 0.2846], ["O", 0.9038, 0.3198, 0.2217], ["O", 0.6734, 0.3027, 0.207], ["O", 0.7975, 0.6969, 0.9283], ["Pr", 0.7554, 0.8791, 0.872], ["Pr", 0.9486, 0.645, 0.059], ["O", 0.6496, 0.1257, 0.6976], ["O", 0.9856, 0.53, 0.4382], ["O", 0.4494, 0.2505, 0.1025], ["Pr", 0.923, 0.7009, 0.5514], ["O", 0.0569, 0.3046, 0.7672], ["O", 0.9392, 0.8082, 0.1899], ["Pr", 0.9597, 0.375, 0.605], ["O", 0.3883, 0.7243, 0.0356], ["Pr", 0.2108, 0.8722, 0.9431], ["O", 0.367, 0.6788, 0.5376], ["Pr", 0.6011, 0.606, 0.0883], ["O", 0.0301, 0.0788, 0.2989], ["O", 0.4207, 0.9413, 0.964], ["O", 0.5628, 0.8543, 0.3871], ["O", 0.4767, 0.3521, 0.7453], ["Pr", 0.4571, 0.0693, 0.8], ["Hf", 0.762, 0.1791, 0.8273], ["Pr", 0.618, 0.1238, 0.1174], ["O", 0.7907, 0.543, 0.1559], ["Pr", 0.1022, 0.3917, 0.9365], ["O", 0.2773, 0.9785, 0.773], ["Pr", 0.6386, 0.9489, 0.5701], ["Hf", 0.919, 0.9877, 0.626], ["O", 0.2489, 0.4633, 0.5965], ["O", 0.0879, 0.0309, 0.9557], ["Pr", 0.1411, 0.124, 0.7725], ["O", 0.417, 0.5019, 0.1188], ["O", 0.896, 0.5556, 0.6818], ["O", 0.9782, 0.1344, 0.5474], ["O", 0.7726, 0.331, 0.7434], ["O", 0.4479, 0.2925, 0.4668], ["Pr", 0.2092, 0.6004, 0.4292], ["O", 0.8805, 0.0616, 0.7852], ["O", 0.5941, 0.5372, 0.622], ["O", 0.6545, 0.4248, 0.9834], ["Pr", 0.7998, 0.4894, 0.35], ["Pr", 0.2705, 0.8642, 0.6053], ["Hf", 0.1294, 0.12, 0.4399], ["O", 0.6242, 0.8074, 0.1229], ["O", 0.8111, 0.8527, 0.6815], ["O", 0.3068, 0.1992, 0.8991], ["O", 0.7908, 0.3353, 0.4818], ["Pr", 0.4236, 0.0844, 0.4169]]}, "structure_after_r2scan": {"lattice_angstrom": [[11.244, 0.051, 0.052], [0.051, 11.815, -0.06], [0.052, -0.06, 11.229]], "sites_fractional": [["O", 0.5834, 0.5376, 0.3102], ["Pr", 0.9665, 0.1073, 0.099], ["O", 0.2356, 0.9304, 0.1449], ["O", 0.281, 0.4294, 0.3536], ["Pr", 0.4326, 0.3643, 0.9442], ["Pr", 0.7334, 0.5256, 0.8098], ["O", 0.5484, 0.6209, 0.8819], ["O", 0.3465, 0.749, 0.7881], ["Hf", 0.2738, 0.3324, 0.506], ["O", 0.9034, 0.4558, 0.9645], ["Pr", 0.4249, 0.8489, 0.2062], ["O", 0.7707, 0.6878, 0.4244], ["O", 0.2454, 0.9738, 0.4143], ["O", 0.1007, 0.2972, 0.4598], ["O", 0.8234, 0.2192, 0.9945], ["Pr", 0.5615, 0.6581, 0.4672], ["Pr", 0.3942, 0.5551, 0.7166], ["O", 0.1194, 0.2469, 0.0766], ["O", 0.2762, 0.4973, 0.9186], ["O", 0.8294, 0.9635, 0.4548], ["O", 0.1024, 0.7677, 0.4864], ["Pr", 0.1079, 0.3511, 0.2569], ["Pr", 0.4754, 0.373, 0.2688], ["O", 0.256, 0.1717, 0.5751], ["Pr", 0.7574, 0.8533, 0.28], ["O", 0.0926, 0.9928, 0.5965], ["Pr", 0.2899, 0.1212, 0.1114], ["O", 0.1164, 0.5075, 0.1309], ["O", 0.4424, 0.9862, 0.5983], ["Pr", 0.8107, 0.1697, 0.3678], ["O", 0.1349, 0.6949, 0.9933], ["Hf", 0.7916, 0.3714, 0.083], ["O", 0.6608, 0.065, 0.9221], ["O", 0.7866, 0.0389, 0.1971], ["Hf", 0.4791, 0.7784, 0.889], ["O", 0.5922, 0.866, 0.7789], ["O", 0.4625, 0.0385, 0.2228], ["Hf", 0.2624, 0.6008, 0.0829], ["O", 0.6299, 0.1225, 0.4554], ["O", 0.254, 0.699, 0.2493], ["Pr", 0.6101, 0.3065, 0.5986], ["O", 0.2545, 0.1935, 0.3208], ["Pr", 0.1106, 0.8618, 0.2921], ["O", 0.9048, 0.3228, 0.225], ["O", 0.674, 0.2928, 0.2121], ["O", 0.8034, 0.7012, 0.9223], ["Pr", 0.7739, 0.8828, 0.8646], ["Pr", 0.9451, 0.6431, 0.0593], ["O", 0.6382, 0.1323, 0.7035], ["O", 0.9947, 0.528, 0.4368], ["O", 0.4475, 0.2462, 0.1085], ["Pr", 0.9215, 0.6937, 0.5584], ["O", 0.0603, 0.2999, 0.7637], ["O", 0.9384, 0.7933, 0.1996], ["Pr", 0.9547, 0.3717, 0.6043], ["O", 0.3895, 0.722, 0.042], ["Pr", 0.215, 0.8672, 0.9478], ["O", 0.364, 0.6794, 0.5392], ["Pr", 0.5926, 0.6004, 0.0957], ["O", 0.0331, 0.0735, 0.2998], ["O", 0.4258, 0.9329, 0.9692], ["O", 0.5637, 0.8517, 0.4], ["O", 0.4736, 0.3683, 0.7456], ["Pr", 0.457, 0.0542, 0.8037], ["Hf", 0.7643, 0.1769, 0.824], ["Pr", 0.6173, 0.1211, 0.1158], ["O", 0.7868, 0.5368, 0.1549], ["Pr", 0.0968, 0.3943, 0.9336], ["O", 0.2675, 0.9664, 0.774], ["Pr", 0.6402, 0.9517, 0.568], ["Hf", 0.9217, 0.0026, 0.6034], ["O", 0.2423, 0.4686, 0.6012], ["O", 0.0732, 0.0168, 0.9522], ["Pr", 0.1437, 0.1219, 0.781], ["O", 0.41, 0.4979, 0.1191], ["O", 0.8968, 0.5495, 0.6843], ["O", 0.9472, 0.1559, 0.5323], ["O", 0.7728, 0.3276, 0.7446], ["O", 0.4473, 0.2978, 0.4652], ["Pr", 0.2048, 0.6005, 0.4311], ["O", 0.887, 0.0669, 0.771], ["O", 0.5979, 0.5437, 0.6283], ["O", 0.6442, 0.4174, 0.9885], ["Pr", 0.8041, 0.4944, 0.3526], ["Pr", 0.2755, 0.8666, 0.5963], ["Hf", 0.1284, 0.1172, 0.4485], ["O", 0.6181, 0.7947, 0.1348], ["O", 0.839, 0.8585, 0.6712], ["O", 0.3167, 0.1846, 0.8968], ["O", 0.7804, 0.3448, 0.4789], ["Pr", 0.4216, 0.0939, 0.4226]]}, "run_times": ["r²SCAN and HSE06 on the channel's crystal in our DFT code (8 atoms): 8 s on 16 vCPUs (Intel Xeon).", "melt, quench and vibrations of the glass with PET-MAD, 6 runs (91 atoms): 1,453 to 1,594 s each on 4 vCPUs (AMD EPYC).", "r²SCAN relaxation of the glass in our DFT code, 6 runs (91 atoms): 273 to 526 s each on 16 vCPUs (AMD EPYC, Intel Xeon).", "levels of the glass in our DFT code, once with HSE06 and twice with dielectric-dependent PBE0, 6 runs (91 atoms): 202 to 621 s each on 16 vCPUs (AMD EPYC, Intel Xeon).", "melt and quench of the insulator on the channel with PET-MAD, 10 runs (271 atoms): 1,224 to 1,669 s each on 16 vCPUs (AMD EPYC).", "r²SCAN relaxation of the stack in our DFT code, 10 runs (367 atoms): 248 to 739 s each on 16 vCPUs (AMD EPYC, Intel Xeon)."]}